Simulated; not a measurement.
{"series": "Core levels after a step on Si₀.₅Ge₀.₅(100), with OH on each dimer's Si and H on its Ge, on alternate sides of the row: HfL₄ binds at O–H and loses L as HL", "what_changes": "the ligand L", "about": "These values are gathered from the members' own records, and the series may have further members that aren't given here. A pair of members is compared in the methods that have both. The methods disagree on it if two put it in opposite orders, each by more than any stated margin, and it's otherwise too close to tell if one is within that margin. Signs are counted likewise. A percentage is null where the mean size is within the margin. Agreement between methods doesn't show that they're right.", "quantities": [{"quantity": "Hf 4f7/2 binding energy from the clean face's vacuum level, in eV", "methods_and_checks": ["Plane-wave PAW DFT in VASP 6.6.1, as the difference of total energies with and without a core hole, corrected on a surface for the hole's periodic images. Each functional takes the same structure, which r²SCAN+rVV10 in our DFT code relaxed, mostly from a learned potential's proposal. Each element's binding energies are tied to one measured line, so the functionals' agreement on their size shows little, and it's their changes between members that test them. The runs have a frozen core, and on our test molecules r²SCAN's 2p shifts of Al, Si, P and S were on average 6 to 7% larger than all-electron PySCF's, by up to 0.6 eV, and some metals' were off by as large a share or more. A small shift whose initial- and final-state parts nearly cancel can be off by a larger one. A member with unlike atoms of an element gives the sort that its note names. Unless the quantity names an element, that atom can be of another element from one member to the next, as the one that binds comes first. Outside metals each face has its own zero, its vacuum level, so a change of binding energy between faces includes that of their potentials, and spectra wouldn't show it as it stands. Members can differ in their site and coverage, and their own records have the known errors."], "members": [{"member": "Cl", "note": "4f7/2 of Hf in Cl3Hf, bonded to 3 Cl, and to O of the surface; its own record has a doubt; its sort is unchecked against measurements. Its energy was slow to settle, probably as electrons drifted into a level that the hole pulls down, so every functional's value may include some or all of that transfer.", "r²SCAN": 21.91, "HSE06": 21.99, "PBEsol": 21.55}, {"member": "NMe₂", "note": "4f7/2 of Hf in C6H18HfN3, bonded to 3 N, and to O of the surface; its sort is unchecked against measurements", "r²SCAN": 19.74, "HSE06": 19.73, "PBEsol": 19.43}], "agreement": {"margin": 0.1, "all methods": {"on_each_member's_sign": {"agree": 2, "disagree": 0}, "on_each_pair's_order": {"agree": 1, "disagree": 0}}, "HSE06 against r²SCAN": {"on_each_member's_sign": {"agree": 2, "disagree": 0}, "on_each_pair's_order": {"agree": 1, "disagree": 0}, "mean_difference": 0.035, "mean_absolute_difference_as_percent_of_the_mean_size": 0.2, "mean_absolute_difference_in_changes_between_members_as_percent_of_their_mean_size": 4.1}, "PBEsol against r²SCAN": {"on_each_member's_sign": {"agree": 2, "disagree": 0}, "on_each_pair's_order": {"agree": 1, "disagree": 0}, "mean_difference": -0.335, "mean_absolute_difference_as_percent_of_the_mean_size": 1.6, "mean_absolute_difference_in_changes_between_members_as_percent_of_their_mean_size": 2.3}}}]}